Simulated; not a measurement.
{"formula": "Sn4AsTe3", "space_group": "P4/mmm", "property": "electric field gradients and quadrupole couplings", "method": {"name": "r²SCAN+rVV10", "program": "dft", "known_error": "In our tests on 74 crystals, 83 quadrupole couplings of various elements lay typically 10% from the measured ones, and within 25% four times in five, though small ones can be far off."}, "notes": ["Spin–orbit coupling is left out, which can move the gradients at and beside Sn and Te. In our tests it moved some heavy elements' by next to nothing, and Bi's in Bi₂Se₃ by over half."], "caution": "Some of these results are doubtful; see the notes after them.", "structure": {"cell": {"a": 4.351, "c": 12.456}, "sites": [["Sn", "1a", 0, 0, 0], ["Sn", "1b", 0, 0, 0.5], ["Sn", "2h", 0.5, 0.5, 0.228], ["As", "1c", 0.5, 0.5, 0], ["Te", "1d", 0.5, 0.5, 0.5], ["Te", "2g", 0, 0, 0.2501]], "relaxed_in": "r²SCAN+rVV10", "starting_structure": "a calculated one from the Alexandria database"}, "values": {"sites": null}, "ground_state": {"method": "r²SCAN+rVV10", "program": "dft", "energy_above_hull_meV_per_atom": 57, "magnetic_order": "none"}, "notes_on_the_results": {"notes": ["The gradients are for atoms at rest. Vzz is the tensor's principal value of largest size, in 10²¹ V/m², and η its asymmetry. C_Q is the size of eQVzz/h, for ⁷⁵As, which has spin 3/2 and Q = +311 mb (Stone, IAEA, INDC(NDS)-0833, 2021). A site's number counts its element's sites in the structure's order. None is given as a value, since a gradient at As didn't settle.", "The gradient at As didn't settle, since its Vzz of about +0.26 changes by 0.33 on a coarser mesh of k-points.", "Vzz at other sites: Sn1 +5.05, Sn2 +3.47, Sn3 −2.94, Te1 −15.9, Te2 −1.61.", "At another element's site that isn't called unsure, a coarser mesh of k-points may change the gradient by up to a quarter, or by 0.04 × 10²¹ V/m² where it is small."]}, "run_times": {"this_property": ["r²SCAN+rVV10 single point with electric field gradients, 2 runs (8 atoms): 10 s (1,800 k-points) and 10 s (864 k-points) on 16 vCPUs (AMD EPYC)."]}}